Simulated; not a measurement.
{"formula": "Mo2FeB2", "space_group": "Immm", "property": "magnetocrystalline anisotropy and orbital moments", "method": {"name": "r²SCAN with spin–orbit coupling, in the projected form, by second variation, summed by tetrahedra", "program": "dft", "known_error": "On 20 ferromagnetic metals in our tests, given their measured structures and orders, it had the measured easy direction for 16 and the anisotropy constant within a factor of two for 10, but another order can reverse its sign. r²SCAN has no unique form for spins that can tilt. On 60 random magnets with small cells, in the DFT code but with smearing, older PAW data and coarser k-meshes, the spin–orbit part in its multicollinear form, which we trust less, differed from the projected form's by a median of 21%, and had the other sign for 6. In the projected form, second variation came within 10% of self-consistent runs for 56 of the 58 of those that had both."}, "notes": ["The anisotropy is for 0 K, and includes the dipolar energy. We haven't tested the orbital moments against measurements.", "The remaining notes are on the crystal's structure and ground state.", "r²SCAN puts the magnetic metals Cr, Fe and Co too low in energy beside many of their compounds, so one that has been made can seem unstable, most of all where that element is among its competing phases.", "A non-collinear magnetic order, of which none was calculated, may be lower.", "r²SCAN can give a metal moments that are too large, or that the real one lacks, and can choose the wrong order."], "caution": "Some of these results are doubtful; see the notes after them.", "values": {"anisotropy_constant_MJ_per_m3": 0.22, "anisotropy_energy_meV_per_magnetic_atom": 0.071, "easy_axis": "a", "hard_axis": "[0 1 0.37]", "direction_is_clear_of_the_k_point_error": true, "orbital_moments_μB": {"spins along a": {"Fe": 0.066}, "spins along [0 −0.88 1]": {"Fe": 0.05}}}, "structure": {"cell": {"a": 3.122, "b": 4.645, "c": 7.141}, "sites": [["Mo", "4i", 0, 0, 0.2968], ["Fe", "2b", 0, 0.5, 0.5], ["B", "4g", 0, 0.3042, 0]], "relaxed_in": "r²SCAN", "starting_structure": "a calculated one from the Open Quantum Materials Database"}, "ground_state": {"method": "r²SCAN", "program": "dft", "energy_above_hull_meV_per_atom": 41, "magnetic_order": "antiferromagnetic"}, "notes_on_the_results": {"notes": ["In the calculated order, spins are parallel out to 3.12 Å, and opposed in half of the Fe–Fe pairs at 4.54 Å and in all at 4.65 Å. The real crystal's pattern can be another.", "Spin–orbit coupling is added to the collinear state by second variation. In r²SCAN the spin moments within atomic spheres are Mo ±0.06, Fe ±1.83 μB.", "The easiest direction is a. Spins along [0 −0.88 1] cost 0.071 meV per magnetic atom more, and along [0 1 0.37], the hardest, 0.275. The barrier between the first two is K = 0.221 MJ/m³, to within about 0.028 from the k-points and how they are summed. The order has less symmetry than the crystal, and this is for the domain whose spins are reversed by the shortest step along [1 1 −1] and kept by that along [111].", "In meV per magnetic atom, the energy along [0 −0.88 1] less that along a is made of +0.049 from spin–orbit coupling in second variation with smearing, −0.007 from removing the smearing and +0.030 from the dipolar fields between the atoms (without a sample's shape). Half the change in each element's spin–orbit energy is Mo +0.315, Fe −0.261, B +0.000. That splits what two elements cause together equally between them, and would add up to the first part if second order were exact.", "Orbital moments are means over a site's atoms, projected on orthogonalised (Löwdin) atomic orbitals, in second variation, and positive where parallel to the atom's spin.", "The elements' parts nearly cancel, so second variation may be far off a self-consistent result.", "The dipolar part is summed over the spin density of the run without spin–orbit coupling. It leaves out each atom's field on itself, taking an atom to be all the points that lie nearest to it. With touching spheres as the atoms, it would be +0.029 meV per magnetic atom, in place of +0.030.", "In its projected form, r²SCAN sees the spin density only along the direction that is being tested, so a tilt of the spins away from that direction has no exchange field.", "The finest k-mesh has 3,200 points. The directions' energies are summed on it by tetrahedra, which have no smearing but converge more slowly with the k-mesh. The density, the spin and orbital moments and the elements' shares have a Gaussian smearing of 0.1 eV. The PAW data and the cutoff, of 561 eV, are the defaults of the DFT code.", "The remaining notes are on the crystal's structure and ground state.", "The crystal lies 41 meV per atom above another structure of this formula, one from the Materials Project in space group P4/mbm.", "In its magnetic order, a distortion strains the crystal by up to 0.2% and shifts atoms by up to 0.01 Å, which is averaged out in the structure that is given."]}, "run_times": {"this_property": ["r²SCAN single point (10 atoms, 400 k-points, spin-polarised): 7.8 min on 4 vCPUs (Intel Xeon).", "NumPy and SciPy, dipolar sum over the spin density: 89 s on 4 vCPUs (Intel Xeon).", "r²SCAN single point with force-theorem magnetic anisotropy, continued from the converged state (10 atoms, 400 k-points, 3,200-point k-mesh for the non-self-consistent bands, spin-polarised): 14 min on 4 vCPUs (Intel Xeon).", "Together these used 94 vCPU-minutes."]}}